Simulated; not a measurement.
{"series": "A molecule parts over two of the surface's atoms (the proton's relay: none; the surface: fluorinated bixbyite In₂O₃(111), with 3.4 bridging F per nm²; the atoms to which its halves are drawn: In and O)", "what_changes": "the etchant", "about": "These values are gathered from the members' own records, and the series may have further members that aren't given here. A pair of members is compared in the methods that have both. The methods disagree on it if two put it in opposite orders, each by more than any stated margin, and it's otherwise too close to tell if one is within that margin. Signs are counted likewise. A percentage is null where the mean size is within the margin. Agreement between methods doesn't show that they're right.", "quantities": [{"quantity": "the reaction energy, in eV", "methods_and_checks": ["Plane-wave PAW DFT on slabs in VASP 6.6.1, with no zero-point terms. A learned potential proposed the structures, r²SCAN+rVV10 converged them, and any other method is a single point on those. This sort of step hasn't been checked against measurements. Where 17 saddles from the same search were set against experiments, mostly for small molecules on silicon and metals, r²SCAN+rVV10's energy from the gas was off by 0.38 eV on average (70% of their mean size), and too low in 16. These checks, and any counts of repeated searches, are from calculations in our DFT code, another code. The quickest 26 of 28 steps that were searched afresh in both codes had the same sort of outcome, though in one a search found only a part of the path. Their r²SCAN+rVV10 barriers and other energies differed by a mean 0.018 eV (under 2%), and by at most 0.05 eV but for two reaction energies (0.13 and 0.28 eV), whose searches probably found different products. The other 2 weren't compared. RPBE has no dispersion term, so can put a state that dispersion binds, as it does a large adsorbed molecule, far too high. The methods' agreement is therefore also counted without it."], "members": [{"member": "HBr", "note": "Its path ends as Br (on 3 In) + H (on 1 O).", "r²SCAN+rVV10": -2.02, "HSE06-D3(BJ)": -2.05, "rev-vdW-DF2": -1.78, "RPBE": -1.16}, {"member": "HCl", "note": "Its path ends as Cl (on 3 In) + H (on 1 O).", "r²SCAN+rVV10": -1.76, "HSE06-D3(BJ)": -1.72, "rev-vdW-DF2": -1.51, "RPBE": -0.94}, {"member": "HF", "note": "Its path ends as F (on 1 In) + H (on 1 O). It's to the lowest product found, which is at another bond or site than the path. The path's own is -1.17 eV in r²SCAN+rVV10. ", "r²SCAN+rVV10": -1.33, "HSE06-D3(BJ)": -1.12, "rev-vdW-DF2": -1.09, "RPBE": -0.7}], "agreement": {"margin": 0.03, "all methods but RPBE": {"on_each_member's_sign": {"agree": 3, "disagree": 0}, "on_each_pair's_order": {"agree": 3, "disagree": 0}}, "all methods": {"on_each_member's_sign": {"agree": 3, "disagree": 0}, "on_each_pair's_order": {"agree": 3, "disagree": 0}}, "HSE06-D3(BJ) against r²SCAN+rVV10": {"on_each_member's_sign": {"agree": 3, "disagree": 0}, "on_each_pair's_order": {"agree": 3, "disagree": 0}, "mean_difference": 0.0733, "mean_absolute_difference_as_percent_of_the_mean_size": 5.5, "mean_absolute_difference_in_changes_between_members_as_percent_of_their_mean_size": 34.8}, "rev-vdW-DF2 against r²SCAN+rVV10": {"on_each_member's_sign": {"agree": 3, "disagree": 0}, "on_each_pair's_order": {"agree": 3, "disagree": 0}, "mean_difference": 0.243, "mean_absolute_difference_as_percent_of_the_mean_size": 14.3, "mean_absolute_difference_in_changes_between_members_as_percent_of_their_mean_size": 1.4}, "RPBE against r²SCAN+rVV10": {"on_each_member's_sign": {"agree": 3, "disagree": 0}, "on_each_pair's_order": {"agree": 3, "disagree": 0}, "mean_difference": 0.77, "mean_absolute_difference_as_percent_of_the_mean_size": 45.2, "mean_absolute_difference_in_changes_between_members_as_percent_of_their_mean_size": 33.3}}}, {"quantity": "the adsorption energy, in eV", "methods_and_checks": ["Plane-wave PAW DFT on slabs in VASP 6.6.1, with no zero-point terms. A learned potential proposed the structures, r²SCAN+rVV10 converged them, and any other method is a single point on those. This sort of step hasn't been checked against measurements. Where 17 saddles from the same search were set against experiments, mostly for small molecules on silicon and metals, r²SCAN+rVV10's energy from the gas was off by 0.38 eV on average (70% of their mean size), and too low in 16. These checks, and any counts of repeated searches, are from calculations in our DFT code, another code. The quickest 26 of 28 steps that were searched afresh in both codes had the same sort of outcome, though in one a search found only a part of the path. Their r²SCAN+rVV10 barriers and other energies differed by a mean 0.018 eV (under 2%), and by at most 0.05 eV but for two reaction energies (0.13 and 0.28 eV), whose searches probably found different products. The other 2 weren't compared. RPBE has no dispersion term, so can put a state that dispersion binds, as it does a large adsorbed molecule, far too high. The methods' agreement is therefore also counted without it."], "members": [{"member": "HCl", "r²SCAN+rVV10": -0.43, "HSE06-D3(BJ)": -0.43, "rev-vdW-DF2": -0.35, "RPBE": -0.04}, {"member": "HF", "r²SCAN+rVV10": -1.12, "HSE06-D3(BJ)": -1.07, "rev-vdW-DF2": -0.94, "RPBE": -0.55}], "agreement": {"margin": 0.03, "all methods but RPBE": {"on_each_member's_sign": {"agree": 2, "disagree": 0}, "on_each_pair's_order": {"agree": 1, "disagree": 0}}, "all methods": {"on_each_member's_sign": {"agree": 2, "disagree": 0}, "on_each_pair's_order": {"agree": 1, "disagree": 0}}, "HSE06-D3(BJ) against r²SCAN+rVV10": {"on_each_member's_sign": {"agree": 2, "disagree": 0}, "on_each_pair's_order": {"agree": 1, "disagree": 0}, "mean_difference": 0.025, "mean_absolute_difference_as_percent_of_the_mean_size": 3.2, "mean_absolute_difference_in_changes_between_members_as_percent_of_their_mean_size": 7.2}, "rev-vdW-DF2 against r²SCAN+rVV10": {"on_each_member's_sign": {"agree": 2, "disagree": 0}, "on_each_pair's_order": {"agree": 1, "disagree": 0}, "mean_difference": 0.13, "mean_absolute_difference_as_percent_of_the_mean_size": 16.8, "mean_absolute_difference_in_changes_between_members_as_percent_of_their_mean_size": 14.5}, "RPBE against r²SCAN+rVV10": {"on_each_member's_sign": {"agree": 2, "disagree": 0}, "on_each_pair's_order": {"agree": 1, "disagree": 0}, "mean_difference": 0.48, "mean_absolute_difference_as_percent_of_the_mean_size": 61.9, "mean_absolute_difference_in_changes_between_members_as_percent_of_their_mean_size": 26.1}}}]}